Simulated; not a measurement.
{"formula": "Hf2Si", "space_group": "P-62m", "property": "orbital make-up of the electronic states", "method": {"name": "r²SCAN, with Löwdin's projections of the states", "program": "our DFT code", "known_error": "In our tests on 61 crystals, our DFT code and VASP agreed within 0.05 eV on a centre and 1 point on a share nine times in ten, but another choice of orbitals often changes a share by 10 to 60% of itself, and typically moves a centre by 0.1 eV, or by 0.3 for an early metal's d and 0.7 for a metal's p."}, "notes": ["Our DFT code projects the states on free atoms' orbitals, made orthogonal by Löwdin's method, and our own script averages over energy, so counts and shares are approximate.", "A shell's centre is the mean energy of the middle 80% of its filled states, over all its element's atoms, and its marks are the means around their 10% and 90% points. Its count includes its share of the bonds, so a formally empty shell has one too.", "Energies are from the Fermi level, and states are counted down to −17 eV. A shell may have gaps between its marks, so its centre is a mean and needn't be a level. Weight in a distant band can pull a mark far out, and the centre too.", "Densities of states are of both spins, and are converged to about 5%, except beside narrow peaks and in dips. Those at the Fermi level are averaged over about 0.1 eV, so beside a steep edge they take in its tail.", "The rest of the states lies in shells that aren't named, such as most elements' outer s, or in no orbital, as between the atoms. Most metals' empty p shells aren't projected on, so their neighbours' counts and shares take in part of that weight.", "These states are calculated without spin–orbit coupling, which would split Hf 5d."], "caution": "The crystal's structure or ground state is in some doubt; see the notes after the results.", "structure": {"cell": {"a": 7.264, "c": 3.714}, "sites": [["Hf", "3f", 0.4047, 0, 0], ["Hf", "3g", 0.7445, 0, 0.5], ["Si", "1a", 0, 0, 0], ["Si", "2d", "1/3", "2/3", 0.5]], "relaxed_in": "r²SCAN", "starting_structure": "a calculated one from the Alexandria database"}, "values": {"filled_shells": {"Hf 5d": {"electrons_per_atom": 3.1, "centre_eV": -1.84, "lower_mark_eV": -5.7, "upper_mark_eV": -0.4}, "Si 3p": {"electrons_per_atom": 3.0, "centre_eV": -2.96, "lower_mark_eV": -4.9, "upper_mark_eV": -1.2}}, "states_at_the_fermi_level_per_eV_per_atom": 0.34, "mean_states_per_eV_per_atom_in_ranges_from_the_fermi_level": {"−1.5 to 0 eV": 0.91, "−0.3 to 0 eV": 0.55, "0 to 0.3 eV": 0.32, "0 to 1.5 eV": 0.56}, "shares_at_the_fermi_level_percent": {"Hf 5d": 86, "Si 3p": 8, "the rest": 6}, "states_at_the_fermi_level_per_eV_per_atom_of_its_element": {"Hf 5d": 0.44, "Si 3p": 0.079}}, "ground_state": {"method": "r²SCAN", "program": "our DFT code", "energy_above_hull_meV_per_atom": 75, "magnetic_order": "none"}, "notes_on_the_results": {"notes": ["Within 1.5 eV of the Fermi level the density of states, per eV and atom and averaged over about 0.1 eV, is highest (1.37) at −1.15 eV. It stays above half of that from −1.33 to −0.23 eV. Within 1.5 eV of the Fermi level it is lowest (0.23) at +0.40 eV.", "The remaining notes are on the crystal's structure and ground state.", "The crystal lies 75 meV per atom above another structure of this formula, one from the Materials Project in space group I4/mcm."]}, "run_times": {"this_property": ["Our DFT code, r²SCAN single point with density of states (9 atoms, 360 k-points, 2,178-point k-mesh for the density of states): 36 s on 16 vCPUs (Intel Xeon)."]}}